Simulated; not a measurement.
{"formula": "Ni2Pt4Cu5", "space_group": "P2/m", "property": "magnetic ground state among collinear orders", "method": {"name": "r²SCAN", "program": "dft", "known_error": "On metals of V to Ni other than oxides and halides in our tests, it told rightly whether a magnet has a net moment or is an antiferromagnet in 82 of 96, made strong magnets' net moments 14% too large on average, and gave moments to 13 of 22 that have no magnetic order. Its competing phases and elements may have used any of our builds. Put on one zero, their energies agreed within 0.13 meV per atom in nine of ten, but about one magnetic run in fifty ended in another state."}, "notes": ["The moments are spins alone, and a site's is that within a sphere whose radius is about 0.4 of its atom's shortest bond.", "A label such as Pt1 counts that element's sites, in the structure's order.", "The values with spin–orbit coupling rest on a further run, with no atom moved and the spins started along c. All the others leave it out.", "Plain r²SCAN's moments in the antiferromagnetic metals that we tested were about right where the measured ones are large, but 1 to 2 μB too high where those are about 2 μB or less. Plain r²SCAN also gives moments, small or large, to many metals that have no magnetic order."], "caution": "Some of these results are doubtful; see the notes after them.", "structure": {"cell": {"a": 6.402, "b": 2.67, "c": 8.421, "beta": 94.15}, "sites": [["Ni", "2m", 0.4453, 0, 0.3667], ["Pt", "2n", 0.2112, 0.5, 0.5597], ["Pt", "2n", 0.3313, 0.5, 0.1063], ["Cu", "1a", 0, 0, 0], ["Cu", "2m", 0.07, 0, 0.2901], ["Cu", "2m", 0.3014, 0, 0.8349]], "relaxed_in": "r²SCAN", "starting_structure": "a calculated one from the Alexandria database"}, "values": {"magnetic_order": "antiferromagnetic", "kind_of_order_is_decided_in_this_method": true, "net_moment_μB_per_formula_unit": 0.0, "site_moments_μB": {"Ni": [0.91, -0.91], "Pt1": [0.18, -0.18], "Pt2": [0.06, -0.06]}, "with_spin_orbit": {"sizes_of_spin_moments_μB": {"Ni": 0.89, "Pt": {"from": 0.06, "to": 0.18}}}, "without_it_on_the_same_k_points": {"sizes_of_spin_moments_μB": {"Ni": 0.93, "Pt": {"from": 0.06, "to": 0.19}}}, "list_of_orders": [{"order": "the ground state's order (spins opposed in none of the Ni–Ni pairs at 2.31 Å, none at 2.67 Å, all at 6.26 Å and all at 6.41 Å)", "energy_meV_per_magnetic_atom": -5.9}, {"order": "spins opposed in none of the Ni–Ni pairs at 2.31 Å, none at 2.67 Å, half at 6.26 Å and all at 6.41 Å", "energy_meV_per_magnetic_atom": -4.4}, {"order": "spins opposed in none of the Ni–Ni pairs at 2.31 Å, none at 2.67 Å, half at 6.26 Å and none at 6.41 Å", "energy_meV_per_magnetic_atom": -1.7}, {"order": "parallel spins", "energy_meV_per_magnetic_atom": 0}, {"order": "spins opposed in all of the Ni–Ni pairs at 2.31 Å, none at 2.67 Å, half at 6.26 Å and none at 6.41 Å (0.7 μB on Ni)", "energy_meV_per_magnetic_atom": 60}]}, "ground_state": {"method": "r²SCAN", "program": "dft", "energy_above_hull_meV_per_atom": 88}, "notes_on_the_results": {"notes": ["By their coarse meshes of k-points, the list's energies can be several meV off.", "Spins are parallel out to 5.82 Å, and opposed in all of the Ni–Ni pairs at 6.27 Å and in all at 6.40 Å. The spins form (101) layers 1.9 to 3.1 Å apart, two up and two down.", "This is the lowest state found from 19 collinear starts. The list's distances and energies, per Ni, are from rougher runs with fewer k-points, on the structure relaxed from parallel spins. With the two compared states relaxed and with the full k-points, this state lies 6.2 meV per Ni below parallel spins. The list leaves out further states, from +20 up."]}}